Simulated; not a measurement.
{"formula": "C16H23N3O5", "space_group": "P1", "property": "relaxed structure and formation energy", "method": {"name": "r²SCAN+rVV10", "program": "dft", "known_error": "On molecular and organic crystals with hydrogen in our tests, none with a Hubbard U, it put 14 formation energies 0.1 eV per atom below their measured enthalpies, and made volumes 5% too small, on average. Its competing phases and elements may have used any of our builds. Put on one zero, their energies agreed within 0.13 meV per atom in nine of ten, but about one magnetic run in fifty ended in another state."}, "notes": ["The hull is built from a list of measured and predicted phases of these elements, in the same method. Most of those were relaxed by a learned potential and then loosely by DFT, which in a few left the potential's cell as it was.", "The formation energy leaves out zero-point energy, which matters with so much hydrogen, and in our tests those of compounds rich in N–H bonds lay 0.06 to 0.19 eV per atom below their measured enthalpies.", "The cohesive energy is relative to free atoms, and not to free molecules.", "An organic compound can lie far above the hull and still keep, since its bonds change only over high barriers.", "The groups are judged by their atoms' distances, and leave out bonds to metals.", "A label such as C1 counts that element's sites, in the structure's order.", "The formation energy is relative to graphite, H₂ molecules, O₂ molecules and N₂ molecules.", "Our list of phases has no other structure of this formula, so none was compared.", "In a crystal of molecules, the gap in r²SCAN+rVV10 was typically 35 to 45% narrower than by G₀W₀ in our tests."], "values": {"formation_energy_eV_per_atom": -0.279, "energy_above_hull_meV_per_atom": 186, "cohesive_energy_eV_per_atom": 4.66, "band_gap_eV": 2.87, "gap_is_direct": false, "least_direct_gap_eV": 3.04, "density_g_per_cm3": 1.41, "volume_Å3_per_atom": 8.44, "magnetic_order": "none", "covalent_groups_of_non_metals_per_formula_unit": {"C16H23N3O5": 1}, "dimensions_of_bonding": 0, "is_polar": true, "nearest_neighbours_Å": {"H–O": 0.98, "H–N": 1.01, "C–H": 1.08, "C–O": 1.22, "C–N": 1.29, "C–C": 1.38}, "neighbours": {"C1, C7 and C15": "3 H at 1.09 Å and 1 C at 1.52 Å", "C2": "3 C (2 at 1.40 and 1 at 1.45 Å)", "C3": "1 O at 1.47 Å and 3 C at 1.52 Å", "C4, C5, C10 and C16": "1 H at 1.08 to 1.09 Å and 2 C at 1.38 to 1.40 Å (C–C–C 120 to 121°)", "C6": "2 O at 1.22 and 1.35 Å and 1 N at 1.35 Å", "C8": "1 O at 1.35 Å and 2 C at 1.40 Å", "C9": "2 H at 1.09 Å (110° apart), 1 O at 1.42 Å and 1 C at 1.53 Å (O–C–C 109°)", "C11": "1 H at 1.10 Å, 1 N at 1.45 Å and 2 C at 1.53 Å", "C12": "1 O at 1.23 Å, 1 N at 1.35 Å (O–C–N 124°) and 1 C at 1.53 Å", "C13": "3 H at 1.09 Å and 1 O at 1.42 Å", "C14": "1 H at 1.09 Å, 1 N at 1.29 Å and 1 C at 1.45 Å (N–C–C 121°)", "H1, H3, H4, H5, H6, H7, H8, H9, H10, H12, H14, H15, H16, H17, H18, H19, H20, H21, H22 and H23": "1 C at 1.08 to 1.10 Å", "H2": "1 O at 0.98 Å, facing 1 O at 1.67 Å (O–H···O 155°)", "H11": "1 N at 1.04 Å, facing 1 O at 1.74 Å (N–H···O 169°)", "H13": "1 N at 1.01 Å, facing 1 O at 2.16 Å (N–H···O 165°)", "O1 and O5": "1 C at 1.22 to 1.23 Å", "O2 and O4": "2 C at 1.35 to 1.47 Å (118 to 121° apart)", "O3": "1 H at 0.98 Å and 1 C at 1.42 Å", "N1": "1 H at 1.01 Å and 2 C at 1.35 and 1.45 Å (C–N–C 120°)", "N2": "1 H at 1.04 Å, 1 C at 1.35 Å and 1 N at 1.36 Å (C–N–N 119°)", "N3": "1 C at 1.29 Å and 1 N at 1.36 Å (C–N–N 115°)"}, "lowest_mixture_of_other_formulas": [{"formula": "NH3·H2O", "space_group": "Pbca", "share_of_atoms": 0.447, "formation_energy_eV_per_atom": -0.675}, {"formula": "C", "share_of_atoms": 0.319}, {"formula": "H2O", "space_group": "R-3", "share_of_atoms": 0.128, "formation_energy_eV_per_atom": -1.067, "structure_is_from": "the Materials Project"}, {"formula": "CH4", "space_group": "I-43m", "share_of_atoms": 0.106, "formation_energy_eV_per_atom": -0.258, "structure_is_from": "the Materials Project"}], "energy_above_that_mixture_meV_per_atom": 186}, "measured": ["Measured at 120 K: a = 5.332 Å, b = 5.720 Å, c = 14.332 Å, α = 79.92°, β = 83.69° and γ = 76.50° (Pinheiro et al., Acta Crystallographica E, 2011; COD 2230680). The relaxed volume is 4.9% smaller. In the measured cell, the relaxed fractional coordinates put every atom but H within 0.11 Å of its measured place, and every H within 0.24 Å. A measured place of H is often rough, above all where it was found with X-rays, which hardly see H and put it too near the atom that it is bonded to.", "Measured: volume 8.88 Å³/atom (120 K, diffraction)."], "structure": {"cell": {"a": 5.285, "b": 5.594, "c": 14.055, "alpha": 80.27, "beta": 83.21, "gamma": 76.45}, "sites": [["C", "1a", 0, 0, 0], ["C", "1a", 0.007, 0.8815, 0.6069], ["C", "1a", 0.1087, 0.1661, 0.0522], ["C", "1a", 0.1461, 0.0897, 0.7227], ["C", "1a", 0.2122, 0.6768, 0.629], ["C", "1a", 0.2197, 0.8561, 0.1953], ["C", "1a", 0.2803, 0.3101, 0.9819], ["C", "1a", 0.3469, 0.8823, 0.7454], ["C", "1a", 0.3586, 0.3128, 0.32], ["C", "1a", 0.3804, 0.6752, 0.6978], ["C", "1a", 0.393, 0.5673, 0.3344], ["C", "1a", 0.6299, 0.5283, 0.3923], ["C", "1a", 0.7063, 0.6931, 0.8394], ["C", "1a", 0.8155, 0.882, 0.541], ["C", "1a", 0.8949, 0.3415, 0.1045], ["C", "1a", 0.9798, 0.089, 0.6539], ["H", "1a", 0.1266, 0.2492, 0.7594], ["H", "1a", 0.1061, 0.2324, 0.4242], ["H", "1a", 0.1594, 0.8657, 0.969], ["H", "1a", 0.1643, 0.4348, 0.9268], ["H", "1a", 0.2036, 0.3372, 0.272], ["H", "1a", 0.236, 0.5162, 0.5924], ["H", "1a", 0.2179, 0.6565, 0.3759], ["H", "1a", 0.3666, 0.4206, 0.0207], ["H", "1a", 0.4351, 0.1827, 0.9456], ["H", "1a", 0.5354, 0.5136, 0.7145], ["H", "1a", 0.4898, 0.8792, 0.4322], ["H", "1a", 0.5409, 0.208, 0.2884], ["H", "1a", 0.6054, 0.7714, 0.2225], ["H", "1a", 0.6322, 0.5252, 0.8664], ["H", "1a", 0.6532, 0.0437, 0.5327], ["H", "1a", 0.7963, 0.7434, 0.8966], ["H", "1a", 0.766, 0.241, 0.1528], ["H", "1a", 0.7786, 0.4726, 0.051], ["H", "1a", 0.8502, 0.661, 0.7777], ["H", "1a", 0.8268, 0.2518, 0.6348], ["H", "1a", 0.8675, 0.9034, 0.0484], ["H", "1a", 0.8929, 0.1146, 0.9404], ["H", "1a", 0.9778, 0.449, 0.1458], ["O", "1a", -0.0037, 0.8288, 0.2177], ["O", "1a", 0.2965, 0.0132, 0.1195], ["O", "1a", 0.2964, 0.1778, 0.4114], ["O", "1a", 0.4992, 0.8996, 0.8139], ["O", "1a", 0.7979, 0.3341, 0.3948], ["N", "1a", 0.4289, 0.7291, 0.2436], ["N", "1a", 0.6339, 0.7169, 0.4397], ["N", "1a", 0.8337, 0.6969, 0.4955]], "relaxed_in": "r²SCAN+rVV10", "before_relaxation": {"source": "a measured one from the Crystallography Open Database", "space_group": "P1", "cell": {"a": 5.332, "b": 5.72, "c": 14.332, "alpha": 79.92, "beta": 83.69, "gamma": 76.5}, "sites": [["C", "1a", 0, 0, 0], ["C", "1a", 0.0017, 0.8944, 0.6016], ["C", "1a", 0.1079, 0.1643, 0.0505], ["C", "1a", 0.1437, 0.0937, 0.7148], ["C", "1a", 0.2026, 0.6926, 0.6239], ["C", "1a", 0.2216, 0.8643, 0.193], ["C", "1a", 0.2768, 0.3061, 0.9807], ["C", "1a", 0.3399, 0.8881, 0.739], ["C", "1a", 0.3612, 0.3379, 0.3157], ["C", "1a", 0.3706, 0.6893, 0.6926], ["C", "1a", 0.3932, 0.5859, 0.3311], ["C", "1a", 0.6252, 0.5504, 0.3902], ["C", "1a", 0.6966, 0.7005, 0.8336], ["C", "1a", 0.8115, 0.8978, 0.5343], ["C", "1a", 0.8971, 0.3358, 0.1017], ["C", "1a", 0.9784, 0.0961, 0.6475], ["H", "1a", 0.1249, 0.2325, 0.7451], ["H", "1a", 0.1407, 0.2432, 0.4204], ["H", "1a", 0.143, 0.8813, 0.9744], ["H", "1a", 0.1691, 0.421, 0.9342], ["H", "1a", 0.2213, 0.3595, 0.2728], ["H", "1a", 0.2251, 0.556, 0.592], ["H", "1a", 0.2343, 0.6649, 0.3675], ["H", "1a", 0.3614, 0.3958, 0.0154], ["H", "1a", 0.4086, 0.1927, 0.9477], ["H", "1a", 0.506, 0.5507, 0.7074], ["H", "1a", 0.5097, 0.8712, 0.4244], ["H", "1a", 0.5234, 0.2504, 0.2853], ["H", "1a", 0.5777, 0.7842, 0.2224], ["H", "1a", 0.6256, 0.5549, 0.8541], ["H", "1a", 0.6745, 0.0365, 0.5223], ["H", "1a", 0.7834, 0.7305, 0.8857], ["H", "1a", 0.7855, 0.2418, 0.1434], ["H", "1a", 0.7937, 0.454, 0.0548], ["H", "1a", 0.8214, 0.6757, 0.7788], ["H", "1a", 0.846, 0.2368, 0.6319], ["H", "1a", 0.8875, 0.9142, 0.0451], ["H", "1a", 0.9002, 0.0989, 0.9478], ["H", "1a", 0.9766, 0.422, 0.1396], ["O", "1a", 0.0017, 0.8363, 0.2137], ["O", "1a", 0.2974, 0.0158, 0.1175], ["O", "1a", 0.2995, 0.1982, 0.4047], ["O", "1a", 0.4924, 0.9045, 0.8077], ["O", "1a", 0.794, 0.3613, 0.394], ["N", "1a", 0.4289, 0.7451, 0.242], ["N", "1a", 0.6281, 0.7359, 0.435], ["N", "1a", 0.8293, 0.715, 0.492]]}}, "notes_on_the_results": {"notes": ["DFT reaches this structure both by itself and after a learned potential has taken the relaxation's first steps. No distortion of lower symmetry was looked for, except any that an order of spins or orbitals brings, so the crystal may be unstable against one.", "The strongest bonds, judged by their lengths, form separate C₁₆H₂₃O₅N₃ groups, and the shortest contact between those is H–O at 1.67 Å. Between atoms other than H it is O–O at 2.60 Å.", "No moments survive from a start with parallel spins.", "The band gap is indirect, from the zone-boundary point k = (0, 0, 0.5) to the zone-boundary point k = (0.5, 0, 0). The least direct gap lies at a point near k = (0.33, −0.07, 0). Here k is in the reciprocal axes of the conventional cell."]}, "run_times": {"relaxation_and_ground_state": ["The learned potential PET-MAD, first guess at the structure, which DFT may not use (47 atoms): 47 s on 4 vCPUs (AMD EPYC).", "r²SCAN+rVV10 single point, 2 runs (47 atoms, 24 k-points, spin-polarised): 8 to 40 s each on 16 vCPUs.", "r²SCAN+rVV10 relaxation, 3 runs (47 atoms): from 34 s (16 k-points, 11 steps) to 48 s (120 k-points, 2 steps) on 16 vCPUs (Intel Xeon), summing to 2.0 min.", "r²SCAN+rVV10 single point with band energies, 2 runs (47 atoms, 24 k-points): 21 s (bands at 29 k-points) and 40 s (bands at 103 k-points) on 16 vCPUs (Intel Xeon).", "Together these used 65 vCPU-minutes."]}}